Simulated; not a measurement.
{"formula": "HfZrP2", "space_group": "P-3m1", "property": "Bader charges", "method": {"name": "r²SCAN, with Bader's analysis of the density", "program": "our DFT code", "known_error": "In our tests on over 100 crystals, our DFT code's and VASP's mean charges of an element differed by 0.01 e in the median, and by about 0.3 e at most, in perchlorates, where our DFT code's match a calculation with all the electrons."}, "notes": ["Sites are numbered by element in the order of the structure's list, and are given only where an element's atoms differ by 0.05 e or more.", "A Bader charge is not an oxidation state: in a salt it's usually smaller, and in an alloy it also counts how the atoms share the space.", "Our own script averages the atoms' charges, and gives any maximum of the density on a bond between two like atoms of a non-metal or metalloid to those atoms.", "Electrons between the atoms, as in an electride, count as an atom's unless the density has a maximum there.", "The values leave out spin–orbit coupling."], "structure": {"cell": {"a": 3.687, "c": 12.459}, "sites": [["Hf", "2d", "1/3", "2/3", 0.1155], ["Zr", "2d", "1/3", "2/3", 0.3832], ["P", "1a", 0, 0, 0], ["P", "1b", 0, 0, 0.5], ["P", "2d", "1/3", "2/3", 0.7538]], "relaxed_in": "r²SCAN", "starting_structure": "a calculated one from the Open Quantum Materials Database"}, "values": {"mean_charges_e": {"Hf": 1.78, "Zr": 1.71, "P": -1.74}, "charges_of_unlike_sites_e": {"P1": -1.89, "P2": -1.85, "P3": -1.62}, "mean_basin_volumes_Å3": {"Hf": 13.3, "Zr": 13.6, "P": 23.2}}, "ground_state": {"method": "r²SCAN", "program": "our DFT code", "energy_above_hull_meV_per_atom": 0, "magnetic_order": "none"}, "run_times": {"this_property": ["Our DFT code, r²SCAN single point with Bader charges (8 atoms, 784 k-points): 24 s on 4 vCPUs (Intel Xeon)."]}}